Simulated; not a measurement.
{"guest": "Al", "face": "IrSi(011)", "about": "Al in place of Ir, from the face inwards. That bears on whether it gathers at the face of a growing film of IrSi, or is buried in it. The face was cut from the crystal with a = 5.56, b = 3.29, c = 6.27 Å, with Si outermost.", "method": "Plane-wave PAW DFT in VASP 6.6.1, with its usual datasets at 450 eV. rev-vdW-DF2 made the structures, from the proposals of the learned potential PET-MAD. RPBE, BEEF-vdW and r²SCAN+rVV10 are single points on those, with all lengths scaled to each one's own lattice. The face is an ideal one, in a small cell with no other defect, and energies are electronic unless they say otherwise. The slab is Ir32Si32, 10.3 Å thick with its lowest 20 atoms held, in a cell of 0.79 nm² by 24.1 Å. Its k-mesh is 3×3 for structures and 4×4 shifted for energies, which are extrapolated from a Gaussian smearing of 0.2 eV, and have a dipole correction. The slab's runs have no spin, and each state was tested for a magnet from one start in rev-vdW-DF2. Against rev-vdW-DF2's, lengths are +0.6% in RPBE, +0.3% in BEEF-vdW, -0.5% in r²SCAN+rVV10. The guest is counted from solid Al, and the atom that it replaces from solid Ir, which needn't be in equilibrium with this compound.", "search": "One Ir atom was replaced in each of 3 of its planes. At each site, PET-MAD relaxed 32 starts up to 1.5 Å off the site, and DFT the lowest one or two that stayed within 2.4 Å of it and left the other atoms on theirs. Any structure in which whole planes of the film had slid was set aside, even if lower, since these values are for the unfaulted film. The guest may be lower between the atoms, on top of the face, or where a neighbour has filled the site, none of which is sought here, and nor is any barrier.", "known_errors": ["Our check against measurements, mostly quoted ones, had only lone atoms in pure metals, with no halogen and only two on a lattice site. It added the interstitials' zero-point energies. For the deepest H's energy against the enthalpy of solution in the bulk, in 14 cases (H), rev-vdW-DF2 was off by a mean 0.11 eV (24% of their mean size), and by 21% in the changes between them, which met our mark. The first figure is 42% in RPBE, 52% in BEEF-vdW and 23% in r²SCAN+rVV10. For the face's state against the deepest, beside the enthalpy of segregation, in 15 cases (C, S, Si and H), rev-vdW-DF2 was off by a mean 0.29 eV (23% of their mean size), and by 56% in the changes between them, which missed our mark. The first figure is 25% in RPBE, 25% in BEEF-vdW and 30% in r²SCAN+rVV10. Those on a lattice site were off by 0.70 eV (50%) and 0.75 eV (79%), against measurements that we had marked beforehand as weak.", "In random samples, the differences between a case's states and tops moved by a mean 0.01 eV (1% of their mean size) and at most 0.10 eV, in 174 cases, with two more k-points each way in rev-vdW-DF2. Lone atoms' formation energies then moved by a mean 0.01 eV (1% of their mean size) and at most 0.14 eV, in 171 cases. The Bader charges' grid wasn't tested.", "Our DFT code, a second code with its own datasets, differed on the energies between states and tops by a mean 0.02 eV (1% of their mean size) and at most 0.14 eV, in 122 cases, and in r²SCAN+rVV10 by a mean 0.02 eV (1% of their mean size) and at most 0.15 eV, in 122 cases. It didn't repeat the formation energies.", "On lattice sites, a larger slab moved those differences in rev-vdW-DF2 by a mean 0.11 eV (13% of their mean size) and at most 0.53 eV, in 18 cases, and the formation energies by a mean 0.09 eV (5% of their mean size) and at most 0.59 eV, in 20 cases.", "Between the atoms, a larger slab moved those differences in rev-vdW-DF2 by a mean 0.08 eV (4% of their mean size) and at most 0.37 eV, in 9 cases, and the formation energies by a mean 0.05 eV (4% of their mean size) and at most 0.20 eV, in 9 cases.", "With three times the starts, on the same potential, 1 of 119 states and 1 of 15 tops were new or over 0.05 eV lower."], "sites": [{"site_under_the_outermost_atoms_Å": 0.6, "the_guest_lies": "beside or over the vacancy, rather than in it", "formation_energy_eV": {"rev-vdW-DF2": 0.3, "RPBE": 0.6, "BEEF-vdW": 0.66, "r²SCAN+rVV10": 0.55, "range": "0.36 eV, 68% of their mean size", "signs": "agree"}, "energy_over_that_at_3.5_Å_eV": {"rev-vdW-DF2": 0.02, "RPBE": 0.27, "BEEF-vdW": 0.19, "r²SCAN+rVV10": 0.22, "range": "0.25 eV, 143% of their mean size", "signs": "too near zero to tell"}, "in_rev-vdW-DF2": {"move_off_the_site_Å": 1.05, "height_over_the_clean_face's_outermost_atoms_Å": 0.35, "nearest_neighbours_Å": {"Ir": [2.5, 2.86], "Si": [2.64, 2.66, 2.68, 3.02]}, "bader_charge_e": 1.38, "largest_move_of_a_film_atom_Å": 0.4, "it_and_its_neighbours_Å": "Al 0.00 0.00 0.35; Ir 1.90 1.28 -0.67; Si 0.70 -2.54 0.15; Si -0.32 1.81 -1.58; Si -2.43 -1.09 0.03; Ir -2.43 1.21 -0.56; Si 2.17 -0.94 -1.54"}}, {"site_under_the_outermost_atoms_Å": 0.8, "the_guest_lies": "in the site", "formation_energy_eV": {"rev-vdW-DF2": -0.01, "RPBE": 0.22, "BEEF-vdW": 0.26, "r²SCAN+rVV10": 0.1, "range": "0.27 eV, 183% of their mean size", "signs": "too near zero to tell"}, "energy_over_that_at_3.5_Å_eV": {"rev-vdW-DF2": -0.29, "RPBE": -0.11, "BEEF-vdW": -0.21, "r²SCAN+rVV10": -0.23, "range": "0.18 eV, 86% of their mean size", "signs": "agree"}, "in_rev-vdW-DF2": {"move_off_the_site_Å": 0.33, "height_over_the_clean_face's_outermost_atoms_Å": -0.82, "nearest_neighbours_Å": {"Si": [2.49, 2.61, 2.62, 2.67, 2.88], "Ir": [2.65, 2.7, 2.75, 2.78]}, "bader_charge_e": 1.86, "largest_move_of_a_film_atom_Å": 0.43, "it_and_its_neighbours_Å": "Al 0.00 0.00 -0.82; Si 2.29 0.54 -1.64; Si -1.19 2.22 -1.52; Si -0.01 -2.39 0.25; Ir -2.10 -1.58 -0.45; Si -1.39 -1.29 -2.69; Ir 1.08 2.47 -0.63; Ir 2.17 -1.68 -0.57; Ir 0.92 -0.78 -3.33; Si -2.53 0.61 0.42"}}, {"site_under_the_outermost_atoms_Å": 3.5, "the_guest_lies": "in the site", "formation_energy_eV": {"rev-vdW-DF2": 0.28, "RPBE": 0.33, "BEEF-vdW": 0.47, "r²SCAN+rVV10": 0.33, "range": "0.19 eV, 54% of their mean size", "signs": "agree"}, "in_rev-vdW-DF2": {"move_off_the_site_Å": 0.26, "height_over_the_clean_face's_outermost_atoms_Å": -3.26, "nearest_neighbours_Å": {"Si": [2.51, 2.58, 2.64, 2.7, 2.76, 2.84], "Ir": [2.61, 2.63, 2.7, 2.82]}, "bader_charge_e": 1.95, "largest_move_of_a_film_atom_Å": 0.4, "it_and_its_neighbours_Å": "Al 0.00 0.00 -3.26; Si 0.18 2.40 -2.54; Si -2.19 -0.53 -4.52; Ir -0.76 0.75 -0.88; Ir -1.00 -2.41 -3.61; Si -0.76 -1.63 -1.33; Ir -2.05 1.73 -3.52; Si 1.20 0.56 -5.62; Si 2.59 -0.50 -2.46; Ir 2.23 1.69 -3.64; Si 1.25 -2.22 -4.51"}}], "doubts": ["Some of these results are doubtful; see the notes after them."], "notes_on_the_results": {"doubts": ["The state at 3.5 Å has a whole plane of the film shifted sideways by 0.3 Å, so its energy may depend on the slab's size."]}, "run_times": ["rev-vdW-DF2 single points on a crystal at several volumes in VASP, 3 runs (1 to 8 atoms): 359 to 931 s each on 16 vCPUs (AMD EPYC).", "RPBE single points on a crystal at several volumes in VASP, 3 runs (1 to 8 atoms): 19 to 225 s each on 16 vCPUs (AMD EPYC).", "BEEF-vdW single points on a crystal at several volumes in VASP, 3 runs (1 to 8 atoms): 226 to 875 s each on 16 vCPUs (AMD EPYC, Intel Xeon).", "r²SCAN+rVV10 single points on a crystal at several volumes in VASP, 3 runs (1 to 8 atoms): 80 to 589 s each on 16 vCPUs (AMD EPYC).", "a search with the learned potential PET-MAD, 4 runs (64 atoms): 36 to 78 s each on 16 vCPUs (AMD EPYC, Intel Xeon).", "rev-vdW-DF2 relaxation of a slab in VASP, with the learned potential PET-MAD choosing the steps, 6 runs (64 atoms): 886 to 2,293 s each on 16 vCPUs (AMD EPYC).", "rev-vdW-DF2 single point on a slab in VASP, with Bader's charges by critic2, 4 runs (64 atoms): 356 to 665 s each on 16 vCPUs (AMD EPYC, Intel Xeon).", "RPBE, BEEF-vdW and r²SCAN+rVV10 single points on a slab in VASP, 4 runs (64 atoms): 1,671 to 2,178 s each on 16 vCPUs (AMD EPYC, Intel Xeon).", "rev-vdW-DF2 test for spin in VASP, 4 runs (64 atoms): 1,241 to 1,453 s each on 16 vCPUs (AMD EPYC)."]}